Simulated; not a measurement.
{"material": "amorphous Si₂₉Ga₈Te₆₃", "family": "infrared chalcogenide glasses", "design": {"base": "Te", "second": "Ga", "second_percent": 8, "third": "Si", "third_percent": 29, "fourth": null, "fourth_percent": 0}, "nominal_atomic_percent": {"Ga": 8.0, "Si": 29.0, "Te": 63.0}, "method": "One cell of this glass, which learned potentials quenched from the melt and DFT then relaxed. One cell's values scatter about the glass's. The melts were cooled under a load, which was chosen to bring six trial glasses near their measured densities. So fast a quench leaves more disorder than a real glass has, and the composition may really crystallise or unmix. VASP then calculated the cells in r²SCAN+rVV10 at one k-point, without spin. A cell counts as relaxed if no force is over 0.15 eV/Å. A learned potential proposes how the ions follow a strain or a field, and directions in which it slides are pinned. That can leave one cell's modulus a fifth too high. The moduli are Voigt's averages, an upper bound. Neighbours are counted within 0.4 Å of the sum of their covalent radii but not across four-membered rings, and their means are over the atoms. The mean bond length averages each kind of bond's median. The formation energy is from the elements' crystals and molecules, whose runs had their own cutoff and k-meshes, with no correction. The electrons' responses are plain r²SCAN's. The spectrum is of independent electrons on a finer mesh, with the empty bands raised by HSE06's shift. Tauc's line is fitted where α is 100,000 to 400,000 per cm. The index is at 1550 nm, from that spectrum alone. The index leaves out the defects' absorption, below the Tauc gap or under 0.25 eV in r²SCAN. A nearly gapless cell's index can be a fifth from the others'.", "check_against_measurements": {"summary": "Against measurements on chalcogenide films and glasses, this method's mean error, and its root-mean-square error in a change, were: density 3% low and 4% (32 cases, and 1 with no value); Young's modulus 14% low and 20% (32 cases); index 7% high and 11% (18 cases); dielectric constant κ 4% high and 24% (8 cases, and 2 with no value); Tauc gap 22% low and 29% (27 cases). Over amorphous materials of all sorts, they were 1% high and 2% for 50 bond lengths, and 1% high and 13% for 53 coordination numbers. Between like materials the Tauc gap did no better than predicting no change. There were too few cases to judge dielectric constant κ. No formation energy or thermal conductivity was compared.", "properties": {"density": {"bar": "met", "least_change_taken_as_resolved": "10%"}, "Young's modulus": {"bar": "missed, with an error in a change of 20%, against a bar of 13% and 44% for predicting no change", "least_change_taken_as_resolved": "22%"}, "refractive index": {"bar": "missed, with an error in a change of 11%, against a bar of 3.5% and 22% for predicting no change", "least_change_taken_as_resolved": "13%"}, "mean bond length": {"bar": "missed, with an error in a change of 2.7% among films, against a bar of 2% and 22% for predicting no change", "least_change_taken_as_resolved": "4%"}, "mean coordination number": {"bar": "missed, with an error in a change of 13% (15% among films), against a bar of 10% and 69% for predicting no change", "least_change_taken_as_resolved": "17%"}}, "failed": {"Tauc gap, between like materials": "an error in a change of 29%, against a bar of 9% and 24% for predicting no change"}}, "atoms_in_the_cell": {"Ga": 8, "Si": 29, "Te": 63}, "density_g_per_cm3": 4.611, "youngs_modulus_gpa": 23.768, "mean_coordination": 2.8, "mean_bond_length_angstrom": 2.551, "formation_energy_ev_per_atom": -0.04, "bulk_modulus_gpa": 16.462, "shear_modulus_gpa": 9.437, "failures": [], "structure_from_the_learned_potential": {"cubic_cell_side_angstrom": 15.017, "positions_angstrom": {"Ga": [[4.169, 4.685, 12.635], [7.065, 9.512, 0.856], [6.306, 8.756, 12.109], [8.822, 14.862, 4.561], [12.808, 1.457, 8.611], [1.637, 14.573, 1.182], [5.004, 12.6, 5.532], [11.02, 0.335, 11.97]], "Si": [[14.092, 2.087, 14.202], [14.717, 14.732, 4.651], [11.489, 2.291, 5.288], [6.751, 2.769, 2.634], [12.312, 4.872, 14.98], [4.585, 4.929, 5.24], [0.503, 9.923, 8.189], [4.436, 4.879, 1.276], [3.68, 10.712, 10.378], [13.927, 8.203, 3.511], [12.35, 12.332, 13.88], [11.93, 1.227, 14.0], [14.377, 13.629, 6.725], [6.546, 12.831, 8.292], [8.055, 11.186, 4.044], [13.031, 5.563, 12.873], [6.566, 12.274, 2.562], [4.342, 11.613, 2.16], [3.86, 2.639, 0.641], [11.919, 6.893, 9.653], [7.259, 0.334, 10.975], [6.581, 2.619, 10.483], [6.189, 5.718, 8.494], [5.757, 11.92, 10.309], [4.062, 4.752, 8.957], [14.127, 8.91, 14.78], [14.302, 7.997, 7.454], [12.021, 7.993, 6.678], [12.015, 9.034, 0.691]], "Te": [[3.023, 9.406, 8.255], [3.594, 6.388, 14.537], [12.225, 13.106, 11.492], [10.485, 6.299, 7.728], [7.7, 7.753, 14.06], [9.112, 1.731, 2.536], [6.738, 4.2, 12.436], [6.891, 10.906, 6.47], [2.648, 4.743, 6.869], [10.446, 3.958, 3.657], [0.036, 13.178, 2.72], [7.63, 12.075, 0.351], [4.516, 9.26, 1.385], [2.057, 1.898, 2.272], [14.231, 3.709, 1.15], [1.324, 14.821, 7.939], [5.924, 1.24, 0.814], [13.173, 3.289, 6.771], [4.703, 14.257, 7.456], [0.431, 0.006, 13.859], [0.662, 7.724, 5.311], [10.927, 6.741, 1.019], [9.545, 1.296, 6.565], [8.414, 8.905, 3.148], [7.871, 3.81, 8.632], [3.083, 2.386, 13.302], [1.696, 1.114, 5.389], [14.416, 7.693, 12.581], [10.862, 2.129, 10.146], [3.826, 9.526, 12.572], [14.985, 11.293, 6.1], [12.223, 14.029, 7.797], [14.81, 10.832, 10.407], [10.11, 12.625, 4.219], [11.853, 6.955, 4.389], [6.248, 14.376, 3.906], [12.606, 10.275, 2.843], [4.244, 2.305, 9.567], [11.79, 9.467, 9.913], [12.613, 0.686, 3.674], [6.927, 5.1, 1.723], [7.716, 10.888, 11.418], [10.856, 5.832, 11.632], [11.041, 10.245, 7.333], [5.068, 14.114, 11.457], [14.339, 6.154, 9.192], [11.642, 14.187, 0.511], [0.356, 7.573, 1.534], [0.133, 1.511, 9.799], [14.597, 3.645, 12.213], [14.722, 11.363, 14.353], [3.171, 5.687, 3.297], [2.995, 11.716, 4.264], [10.705, 10.369, 14.05], [6.26, 6.609, 6.097], [8.614, 0.082, 13.039], [3.547, 13.082, 0.249], [1.958, 12.558, 10.676], [6.828, 7.898, 9.621], [8.528, 14.165, 9.094], [10.422, 3.253, 14.454], [2.922, 6.01, 10.754], [5.606, 2.614, 4.903]]}}, "structure_relaxed_by_dft": {"cubic_cell_side_angstrom": 15.021, "positions_angstrom": {"Ga": [[3.862, 4.814, 12.525], [7.096, 9.51, 0.875], [6.247, 8.715, 12.161], [8.729, 14.87, 4.54], [12.779, 1.466, 8.622], [1.75, 14.688, 1.338], [4.94, 12.525, 5.546], [11.058, 0.419, 11.977]], "Si": [[14.11, 2.381, 14.208], [14.746, 14.742, 4.702], [11.459, 2.238, 5.293], [6.793, 2.768, 2.647], [12.303, 5.036, 15.013], [4.637, 4.928, 5.212], [0.495, 9.94, 8.23], [4.504, 4.878, 1.242], [3.662, 10.686, 10.414], [14.054, 8.214, 3.524], [12.367, 12.352, 13.841], [12.052, 1.294, 13.995], [14.335, 13.652, 6.746], [6.551, 12.739, 8.323], [8.025, 11.196, 4.036], [13.042, 5.753, 12.918], [6.546, 12.27, 2.549], [4.337, 11.642, 2.156], [3.91, 2.618, 0.751], [11.863, 6.944, 9.538], [7.283, 0.257, 10.943], [6.47, 2.467, 10.435], [6.124, 5.743, 8.54], [5.742, 11.855, 10.336], [4.014, 4.714, 8.871], [14.127, 8.982, 14.828], [14.348, 8.019, 7.446], [12.138, 7.809, 6.518], [12.01, 9.06, 0.747]], "Te": [[3.019, 9.451, 8.258], [3.466, 6.346, 14.539], [12.119, 13.108, 11.46], [10.475, 6.222, 7.609], [7.623, 7.677, 14.113], [9.127, 1.692, 2.494], [6.189, 3.628, 12.709], [6.864, 10.846, 6.467], [2.65, 4.707, 6.768], [10.416, 3.912, 3.655], [0.101, 13.212, 2.702], [7.552, 12.083, 0.297], [4.511, 9.274, 1.441], [2.096, 2.041, 2.375], [14.239, 3.921, 1.2], [1.308, 14.742, 8.038], [5.931, 1.18, 0.88], [13.186, 3.239, 6.736], [4.724, 14.203, 7.47], [0.827, 0.536, 13.89], [0.815, 7.946, 5.343], [10.841, 6.815, 1.047], [9.459, 1.309, 6.552], [8.439, 8.902, 3.163], [7.879, 3.936, 8.946], [3.277, 2.127, 13.295], [1.788, 0.987, 5.493], [14.47, 7.835, 12.612], [10.86, 2.204, 10.147], [3.734, 9.402, 12.569], [14.965, 11.323, 6.145], [12.162, 14.045, 7.794], [14.785, 10.862, 10.434], [10.066, 12.667, 4.162], [12.479, 6.428, 4.446], [6.133, 14.332, 3.916], [12.532, 10.188, 3.008], [4.154, 2.261, 9.474], [11.677, 9.536, 9.535], [12.627, 0.659, 3.692], [7.014, 5.059, 1.596], [7.663, 10.869, 11.55], [10.87, 6.059, 11.656], [11.087, 10.108, 6.846], [5.088, 14.071, 11.452], [14.276, 6.155, 9.175], [11.92, 14.237, 0.501], [0.504, 7.752, 1.535], [0.121, 1.5, 9.806], [14.538, 3.826, 12.159], [14.724, 11.418, 14.368], [3.285, 5.767, 3.261], [2.953, 11.48, 4.261], [10.747, 10.399, 14.067], [6.301, 6.574, 6.134], [8.626, 0.123, 13.029], [3.513, 13.122, 0.255], [1.956, 12.541, 10.782], [6.738, 7.924, 9.656], [8.568, 14.038, 9.127], [10.524, 3.316, 14.419], [2.738, 6.009, 10.586], [5.643, 2.609, 4.918]]}}, "run_times": ["melt and quench on a learned NEP in LAMMPS, and an anneal on PET-MAD-S 1.6, 6 runs (100 atoms): 722 to 1,086 s each on 4 vCPUs (AMD EPYC).", "r²SCAN+rVV10 relaxation in VASP, 6 runs (100 atoms): 335 to 1,152 s each on 16 vCPUs (AMD EPYC, Intel Xeon).", "r²SCAN response to a field in VASP, 4 runs (100 atoms): 1,096 to 4,306 s each on 16 vCPUs (AMD EPYC, Intel Xeon).", "r²SCAN+rVV10 force constants in VASP, 4 runs (100 atoms): 498 to 764 s each on 16 vCPUs (AMD EPYC).", "r²SCAN+rVV10 elastic constants in VASP, 6 runs (100 atoms): 857 to 1,865 s each on 16 vCPUs (AMD EPYC, Intel Xeon).", "HSE06 levels in VASP, 4 runs (100 atoms): 131 to 270 s each on 16 vCPUs (AMD EPYC, Intel Xeon).", "r²SCAN optical spectrum in VASP, 4 runs (100 atoms): 460 to 869 s each on 16 vCPUs (AMD EPYC, Intel Xeon)."]}